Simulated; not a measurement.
{"formula": "C4H6N4", "space_group": "C2/c", "property": "spin–orbit splittings at the band edges", "method": {"name": "r²SCAN with spin–orbit coupling", "program": "dft", "known_error": "In our tests on 11 semiconductors with no atom heavier than tellurium, r²SCAN's split-off energies were typically 5% under the measured ones (in Carrier and Wei, arXiv:cond-mat/0403409), while its gaps are usually too narrow, and its spin splittings have had only one test against measurement (Sakano et al., arXiv:1205.3005)."}, "notes": ["The bands, and so the gap, were made self-consistent with spin–orbit coupling, with no atom moved.", "The crystal has an inversion, which with time reversal keeps every level twofold, so no band's spins are split.", "Coordinates of k are in the reciprocal axes of the conventional cell.", "The remaining notes are on the crystal's structure and ground state.", "In a crystal of molecules, the gap in r²SCAN+rVV10 was typically 35 to 45% narrower than by G₀W₀ in our tests."], "structure": {"cell": {"a": 7.491, "b": 14.616, "c": 8.874, "beta": 103.96}, "sites": [["C", "8f", 0.0336, 0.2123, 0.3282], ["C", "8f", 0.0511, 0.4617, 0.8243], ["C", "8f", 0.064, 0.1269, 0.4054], ["C", "8f", 0.1035, 0.3763, 0.8975], ["H", "8f", 0.062, 0.2756, 0.3931], ["H", "8f", 0.0942, 0.4748, 0.3854], ["H", "8f", 0.0964, 0.0639, 0.6102], ["H", "8f", 0.1031, 0.1798, 0.6186], ["H", "8f", 0.2235, 0.0688, 0.9134], ["H", "8f", 0.2279, 0.1854, 0.9144], ["N", "8f", 0.0313, 0.0485, 0.3279], ["N", "8f", 0.0523, 0.2978, 0.8239], ["N", "8f", 0.1324, 0.1229, 0.5634], ["N", "8f", 0.2031, 0.3737, 0.0485]], "relaxed_in": "r²SCAN+rVV10", "starting_structure": "a measured one from the Crystallography Open Database"}, "values": {"r²SCAN_gap_without_the_coupling_eV": 2.28, "r²SCAN_gap_with_the_coupling_eV": 2.28, "valence_top_at": "Γ", "conduction_bottom_at": "near k = (0, 0.5, 0)", "valence_spin_splitting_meV": 0, "valence_spin_splitting_coefficient_α_eV_Å": 0, "conduction_spin_splitting_meV": 0, "conduction_spin_splitting_coefficient_α_eV_Å": 0}, "ground_state": {"method": "r²SCAN+rVV10", "program": "dft", "energy_above_hull_meV_per_atom": 179, "magnetic_order": "none"}, "notes_on_the_results": {"notes": ["Without the coupling, neither edge is a threefold level that lies clear of the other bands, so no split-off energy is given.", "The remaining notes are on the crystal's structure and ground state.", "Its volume ends 6% smaller than in the measured structure from which it began. The calculation leaves out thermal and zero-point expansion."]}, "run_times": {"this_property": ["r²SCAN single point, 2 runs (56 atoms): 8 s (3×3×3 k-mesh) and 20 s (90 k-points) on 16 vCPUs (Intel Xeon).", "r²SCAN single point with band energies, 4 runs (56 atoms, 3×3×3 k-mesh): from 11 s (bands at 16 k-points) to 26 s (bands at 65 k-points) on 16 vCPUs (Intel Xeon), summing to 60 s.", "r²SCAN+SOC single point with band energies (56 atoms, 3×3×3 k-mesh, with a search for the band edges over many further k-points): 49 s on 16 vCPUs (Intel Xeon).", "Together these used 37 vCPU-minutes."]}}